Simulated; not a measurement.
{"formula": "YMg2Pd2", "space_group": "I4/mmm", "property": "Bader charges", "method": {"name": "r²SCAN, with Bader's analysis of the density", "program": "our DFT code", "known_error": "In our tests on over 100 crystals, our DFT code's and VASP's mean charges of an element differed by 0.01 e in the median, and by about 0.3 e at most, in perchlorates, where our DFT code's match a calculation with all the electrons."}, "notes": ["A Bader charge is not an oxidation state: in a salt it's usually smaller, and in an alloy it also counts how the atoms share the space.", "Our own script averages the atoms' charges, and gives any maximum of the density on a bond between two like atoms of a non-metal or metalloid to those atoms.", "Electrons between the atoms, as in an electride, count as an atom's unless the density has a maximum there."], "values": {"mean_charges_e": {"Y": 1.77, "Mg": 1.45, "Pd": -2.34}, "mean_basin_volumes_Å3": {"Y": 17.0, "Mg": 6.9, "Pd": 34.9}}, "structure": {"cell": {"a": 4.033, "c": 12.354}, "sites": [["Y", "2a", 0, 0, 0], ["Mg", "4d", 0, 0.5, 0.25], ["Pd", "4e", 0, 0, 0.3929]], "relaxed_in": "r²SCAN", "starting_structure": "a calculated one from the Alexandria database"}, "ground_state": {"method": "r²SCAN", "program": "our DFT code", "energy_above_hull_meV_per_atom": 73, "magnetic_order": "none"}, "run_times": {"this_property": ["Our DFT code, r²SCAN single point with Bader charges (5 atoms, 864 k-points): 11 s on 4 vCPUs (AMD EPYC)."]}}